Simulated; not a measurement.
{"formula": "AuGaO2", "space_group": "P6_3/mmc", "property": "band gap", "method": {"name": "HSE06, without phonons or spin–orbit coupling, but for the values that name the coupling", "program": "dft", "known_error": "In our tests on 31 oxides and halides of Zn, Cd, Ga, In, Ge, Sn or Sb, HSE06's gap was nearly always narrower than the measured one, by 0.55 eV on average."}, "notes": ["The change that spin–orbit coupling makes to the gap is from HSE06 made self-consistent with it."], "structure": {"cell": {"a": 3.003, "c": 12.32}, "sites": [["Au", "2c", "1/3", "2/3", 0.25], ["Ga", "2a", 0, 0, 0], ["O", "4f", "1/3", "2/3", 0.0802]], "relaxed_in": "r²SCAN", "starting_structure": "a calculated one from the Materials Project"}, "values": {"band_gap_eV": 1.05, "gap_type": "indirect", "valence_top_at": "M", "conduction_bottom_at": "Γ", "least_direct_gap_eV": 2.69, "least_direct_gap_at": "M", "band_gap_with_spin_orbit_eV": 0.98, "least_direct_gap_with_spin_orbit_eV": 2.4}, "ground_state": {"method": "r²SCAN", "program": "dft", "energy_above_hull_meV_per_atom": 3, "band_gap_eV": 0.27, "band_gap_with_spin_orbit_eV": 0.22, "magnetic_order": "none"}, "run_times": {"this_property": ["HSE06 single point with band energies (8 atoms, 243 k-points, bands at 3 k-points): 12 s on 16 vCPUs (AMD EPYC 9R45).", "HSE06 single point (8 atoms, 72 k-points): 6 s on 16 vCPUs (AMD EPYC).", "HSE06+SOC single point (8 atoms, 72 k-points): 32 s on 16 vCPUs (AMD EPYC).", "Together these used 13 vCPU-minutes."]}}